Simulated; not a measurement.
{"formula": "CsNiHfS3", "space_group": "P-1", "property": "refractive index and optical absorption", "method": {"name": "r²SCAN by independent particles, moved to HSE06's gap, without excitons, local fields, phonons or spin–orbit coupling", "program": "dft", "known_error": "We have no test on magnets, and in our tests on 54 other crystals with direct gaps over 1.2 eV, it missed the refractive index measured below the gap by 3% on average."}, "notes": ["HSE06 can open a false gap in a magnetic chalcogenide, pnictide or intermetallic compound of V, Cr, Fe, Co or Ni that is really a metal, or make a real gap far too wide: in one of our tests three times the measured one.", "The onsets share the error of HSE06's gap. In our tests on 44 magnetic insulators of 3d metals, HSE06 missed the measured gap, mostly an edge of absorption, by 0.7 eV on average, and was usually too wide.", "The remaining notes are on the crystal's structure and ground state.", "r²SCAN's large moments can open a gap in a chalcogenide or pnictide of Fe, Co or Ni that is really a metal, as FeSe is, though a real gap may also be over twice as wide.", "r²SCAN can choose the wrong magnetic order, or give one to a crystal that really has none."], "caution": "Some of these results are doubtful; see the notes after them.", "structure": {"cell": {"a": 3.727, "b": 9.114, "c": 9.594, "alpha": 63.87, "beta": 89.81, "gamma": 89.65}, "sites": [["Cs", "2i", 0.2431, 0.2706, 0.2556], ["Ni", "2i", 0.2199, 0.42, 0.5921], ["Hf", "2i", 0.2461, 0.8139, 0.1622], ["S", "2i", 0.2519, 0.3689, 0.8513], ["S", "2i", 0.2526, 0.9798, 0.8577], ["S", "2i", 0.2678, 0.7037, 0.4494]], "relaxed_in": "r²SCAN", "starting_structure": "a calculated one from the Alexandria database"}, "values": {"refractive_index_at_long_wavelengths": 2.59, "electronic_permittivity": 6.69, "refractive_index_at_589_nm": 2.48, "refractive_index_at_589_nm_by_polarisation": {"at 30° from a": 2.07, "at 28° from b": 2.33, "at 60° from a": 3.1}, "birefringence_at_long_wavelengths": 0.612, "birefringence_at_589_nm": 1.029, "abbe_number": null, "onset_of_direct_absorption_at_1_per_μm_eV": 1.57, "onset_above_band_gap_eV": 0.02, "onset_of_direct_absorption_at_10_per_μm_eV": 1.71, "direct_absorption_at_589_nm_per_μm": 11, "efficiency_of_an_ideal_solar_cell_0.5_μm_thick_by_direct_absorption_percent": 30.2}, "ground_state": {"method": "r²SCAN", "program": "dft", "energy_above_hull_meV_per_atom": 0, "magnetic_order": "antiferromagnetic"}, "notes_on_the_results": {"notes": ["Every transition is moved up by 0.91 eV, which makes the least direct gap 1.57 eV, as in HSE06. The band gap in HSE06 is 1.55 eV, and without phonons nothing is absorbed between the two.", "The transition across r²SCAN's least direct gap is weak: its Kane energy 2|p|²/m is 0.03 eV, as a mean over polarisations. The first transition at that point whose mean Kane energy is 1 eV or more lies 2.47 eV higher.", "Some polarisation reaches 1 per μm at 1.57 eV, and at 1.82 eV all of them do, a spread of 0.25 eV. The first polarisation lies at 57° from c and the last at 25° from b, 89° apart.", "Up to 9 eV, the mean ε₂, smoothed by 0.1 eV, has peaks of 4.2 at 1.8 eV, 5.4 at 3.6 eV, 5.1 at 4.2 eV and 6.0 at 7.7 eV.", "Light of 589 nm lies above the direct gap, so the index there is the real part of a complex one, which we haven't tested and which can change fast with the wavelength. The mean index doesn't rise from 656 nm to 486, where it is 2.68 and 2.58, so it has no Abbe number.", "Sunlight (AM1.5G) offers 27.4 mA/cm² above the band gap of 1.55 eV, of which a film 500 nm thick on a mirror, with no reflection at its front, absorbs 26.4. With only the radiative loss of a perfect absorber with that gap, a film's efficiency would be 30.2%. That is as uncertain as the absorption near the edge.", "The shift exceeds the gap that it corrects, so the strength of the absorption near the edge is uncertain. Where that absorption is strong, the index is uncertain too, even at long wavelengths. In a magnet one shift for all transitions is crude, and those within an ion's own shell, which colour many such crystals, are missing.", "The remaining notes are on the crystal's structure and ground state.", "The crystal's relaxation began in space group P2_1/m with 12 atoms in the primitive cell, and didn't keep that symmetry.", "Against the structure on which the magnetic orders were first compared, the lowest one's relaxation shifts atoms by up to 0.11 Å."]}, "run_times": {"this_property": ["HSE06 single point with band energies (24 atoms, 18 k-points, bands at 7 k-points, spin-polarised): 85 s on 32 vCPUs (AMD EPYC).", "r²SCAN single point with independent-particle optics (24 atoms, 72 k-points, 289 bands, k·p interpolation between the k-points, spin-polarised): 3.8 min on 16 vCPUs (AMD EPYC).", "r²SCAN single point with independent-particle optics (24 atoms, 72 k-points, 1 k-point for the optics, 76 empty bands, spin-polarised): 83 s on 16 vCPUs (AMD EPYC).", "Together these used 2.1 vCPU-hours."]}}